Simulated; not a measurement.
{"formula": "La8CuMn7O24", "space_group": "Pm-3m", "property": "magnetic ground state among collinear orders", "method": {"name": "r²SCAN+U (U = 1.7 eV on Mn)", "program": "dft", "known_error": "On oxides and halides with a U in our tests, it told rightly whether a magnet has a net moment or is an antiferromagnet in 158 of 184, missed measured ordered moments by 0.3 μB on average, and gave an order to 10 of 11 that really have none. Its competing phases and elements may have used any of our builds. Put on one zero, their energies agreed within 0.13 meV per atom in nine of ten, but about one magnetic run in fifty ended in another state."}, "notes": ["The moments are spins alone, and a site's is that within a sphere whose radius is about 0.4 of its atom's shortest bond.", "A label such as Mn1 counts that element's sites, in the structure's order.", "The polarisation is averaged over about 0.1 eV.", "r²SCAN binds monovalent Cu in oxides too weakly against divalent Cu and the metal, by about 0.1 eV for each Cu atom in our test against measurement. So it makes Cu₂O unstable against CuO and Cu, though the real one is stable."], "caution": "Some of these results are doubtful; see the notes after them.", "values": {"magnetic_order": "ferrimagnetic", "kind_of_order_is_decided_in_this_method": false, "net_moment_μB_per_formula_unit": 26.0, "magnetisation_T": 0.64, "site_moments_μB": {"Cu": -0.61, "Mn1": 3.37, "Mn2": 3.41, "Mn3": 3.17, "O1": -0.05}, "spin_polarisation_at_fermi_level_percent": 100, "whole_band_gap_of_the_insulating_spin_eV": 2.24, "list_of_orders": [{"order": "parallel spins on Mn1, Mn2 and Mn3 with Cu opposed", "energy_meV_per_magnetic_atom": 0}, {"order": "spins opposed in 1/6 of the Mn1–Mn2 pairs at 3.89 Å and 1/6 of the Mn2–Mn3 pairs at 3.89 Å", "energy_meV_per_magnetic_atom": 54}, {"order": "spins opposed in all of the Mn1–Mn2 pairs at 3.89 Å and none of the Mn2–Mn3 pairs at 3.89 Å", "energy_meV_per_magnetic_atom": 119}, {"order": "spins opposed in all of the Mn1–Mn2 pairs at 3.89 Å and all of the Mn2–Mn3 pairs at 3.89 Å", "energy_meV_per_magnetic_atom": 360}]}, "structure": {"cell": {"a": 7.788}, "sites": [["La", "8g", 0.2469, 0.2469, 0.2469], ["Cu", "1a", 0, 0, 0], ["Mn", "1b", 0.5, 0.5, 0.5], ["Mn", "3c", 0, 0.5, 0.5], ["Mn", "3d", 0.5, 0, 0], ["O", "6e", 0.2556, 0, 0], ["O", "6f", 0.2497, 0.5, 0.5], ["O", "12h", 0.2489, 0.5, 0]], "relaxed_in": "r²SCAN+U (U = 1.7 eV on Mn)", "starting_structure": "a calculated one from the Open Quantum Materials Database"}, "ground_state": {"method": "r²SCAN+U", "program": "dft", "energy_above_hull_meV_per_atom": 41}, "notes_on_the_results": {"notes": ["By their coarse meshes of k-points, the list's energies can be several meV off.", "Spins are opposed in all of the Cu–Mn3 pairs at 3.89 Å and in none of the Mn1–Mn2 pairs at 3.89 Å. The pairs that O bridges at over 140° are Cu–O–Mn at 3.89 Å (180°), all opposed; and Mn–O–Mn at 3.89 Å (180°), all parallel.", "This is the lowest state found from 12 collinear starts. The list's distances and energies, per Cu or Mn atom, are from rougher runs with fewer k-points, on the structure relaxed from parallel spins. The list leaves out further states, from +142 up.", "The Mn ions lie on a symmetry axis and, by a rough count from the net moment, may have their d level partly filled, and no run started from a Jahn–Teller distortion that alternates from ion to ion. So r²SCAN+U could have missed a gap that needs such a distortion, or an order of the orbitals or charges.", "The electrons with a U may settle in several states, and this is the lowest that a search found in this cell.", "It is a half-metal, with its gap in the minority spin.", "The crystal comes out as a metal with its U, which suits insulators: a U favours moments, and an order of charges or orbitals that would open a gap can be missed."]}}